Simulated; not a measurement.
{"material": "amorphous Si₁₈Se₃₉S₂₈Te₁₅", "family": "infrared chalcogenide glasses", "design": {"base": "Se", "second": "Si", "second_percent": 18, "third": "Te", "third_percent": 15, "fourth": "S", "fourth_percent": 28}, "nominal_atomic_percent": {"S": 28.0, "Se": 39.0, "Si": 18.0, "Te": 15.0}, "method": "One cell of this glass, which learned potentials quenched from the melt and DFT then relaxed. One cell's values scatter about the glass's. The melts were cooled under a load, which was chosen to bring six trial glasses near their measured densities. So fast a quench leaves more disorder than a real glass has, and the composition may really crystallise or unmix. VASP then calculated the cells in r²SCAN+rVV10 at one k-point, without spin. A cell counts as relaxed if no force is over 0.15 eV/Å. A learned potential proposes how the ions follow a strain or a field, and directions in which it slides are pinned. That can leave one cell's modulus a fifth too high. The moduli are Voigt's averages, an upper bound. Neighbours are counted within 0.4 Å of the sum of their covalent radii but not across four-membered rings, and their means are over the atoms. The mean bond length averages each kind of bond's median. The formation energy is from the elements' crystals and molecules, whose runs had their own cutoff and k-meshes, with no correction. The electrons' responses are plain r²SCAN's. The spectrum is of independent electrons on a finer mesh, with the empty bands raised by HSE06's shift. Tauc's line is fitted where α is 100,000 to 400,000 per cm. The index is at 1550 nm, from that spectrum alone. The index leaves out the defects' absorption, below the Tauc gap or under 0.25 eV in r²SCAN. A nearly gapless cell's index can be a fifth from the others'.", "check_against_measurements": {"summary": "Against measurements on chalcogenide films and glasses, this method's mean error, and its root-mean-square error in a change, were: density 3% low and 4% (32 cases, and 1 with no value); Young's modulus 14% low and 20% (32 cases); index 7% high and 11% (18 cases); dielectric constant κ 4% high and 24% (8 cases, and 2 with no value); Tauc gap 22% low and 29% (27 cases). Over amorphous materials of all sorts, they were 1% high and 2% for 50 bond lengths, and 1% high and 13% for 53 coordination numbers. Between like materials the Tauc gap did no better than predicting no change. There were too few cases to judge dielectric constant κ. No formation energy or thermal conductivity was compared.", "properties": {"density": {"bar": "met", "least_change_taken_as_resolved": "10%"}, "Young's modulus": {"bar": "missed, with an error in a change of 20%, against a bar of 13% and 44% for predicting no change", "least_change_taken_as_resolved": "22%"}, "refractive index": {"bar": "missed, with an error in a change of 11%, against a bar of 3.5% and 22% for predicting no change", "least_change_taken_as_resolved": "13%"}, "mean bond length": {"bar": "missed, with an error in a change of 2.7% among films, against a bar of 2% and 22% for predicting no change", "least_change_taken_as_resolved": "4%"}, "mean coordination number": {"bar": "missed, with an error in a change of 13% (15% among films), against a bar of 10% and 69% for predicting no change", "least_change_taken_as_resolved": "17%"}}, "failed": {"Tauc gap, between like materials": "an error in a change of 29%, against a bar of 9% and 24% for predicting no change"}}, "atoms_in_the_cell": {"S": 28, "Se": 39, "Si": 18, "Te": 15}, "density_g_per_cm3": 3.575, "youngs_modulus_gpa": 13.813, "mean_coordination": 2.4, "mean_bond_length_angstrom": 2.326, "formation_energy_ev_per_atom": -0.242, "bulk_modulus_gpa": 12.354, "shear_modulus_gpa": 5.257, "failures": [], "structure_from_the_learned_potential": {"cubic_cell_side_angstrom": 14.448, "positions_angstrom": {"S": [[11.999, 4.573, 10.683], [13.975, 13.844, 0.148], [8.365, 4.996, 10.615], [6.887, 11.406, 13.231], [8.88, 11.546, 1.684], [8.135, 10.077, 10.315], [2.584, 8.574, 1.805], [7.12, 0.598, 5.401], [3.69, 2.674, 0.356], [11.302, 1.809, 0.671], [6.072, 4.659, 13.109], [3.851, 2.735, 9.558], [2.215, 14.16, 12.264], [2.719, 11.691, 5.605], [12.154, 1.745, 8.209], [0.767, 8.783, 4.831], [2.536, 11.817, 0.422], [14.015, 12.587, 11.221], [1.49, 4.587, 13.017], [7.187, 8.576, 0.716], [5.59, 8.527, 11.608], [12.646, 11.396, 3.401], [10.728, 7.5, 11.151], [0.793, 4.397, 9.514], [1.778, 9.287, 8.08], [9.709, 7.96, 3.903], [6.688, 2.316, 1.551], [3.691, 5.062, 7.271]], "Se": [[13.542, 1.695, 12.143], [13.443, 4.329, 6.309], [10.764, 10.62, 8.353], [9.999, 14.408, 3.351], [5.382, 13.923, 14.15], [11.942, 10.024, 6.456], [8.718, 8.358, 13.549], [9.824, 4.629, 13.621], [2.128, 5.614, 3.621], [6.631, 7.257, 8.363], [7.734, 1.717, 12.073], [4.03, 1.595, 6.153], [0.956, 1.977, 4.361], [11.024, 11.584, 4.82], [9.874, 3.11, 5.388], [12.756, 7.106, 8.044], [1.788, 10.689, 2.159], [5.18, 10.699, 8.493], [6.291, 13.554, 6.814], [10.567, 12.24, 12.254], [4.407, 4.968, 3.703], [5.466, 11.006, 2.283], [11.505, 7.177, 1.113], [3.906, 14.368, 2.825], [8.113, 12.04, 7.012], [3.347, 6.292, 10.634], [8.715, 6.155, 3.013], [6.931, 3.324, 7.586], [13.277, 9.941, 13.373], [2.583, 10.482, 11.383], [5.281, 5.751, 1.67], [11.375, 12.872, 8.896], [4.129, 8.501, 5.237], [12.279, 0.578, 6.37], [0.259, 2.67, 1.163], [14.098, 13.102, 3.78], [14.293, 7.451, 11.345], [8.276, 8.796, 5.284], [2.404, 12.884, 8.842]], "Si": [[7.34, 9.599, 12.222], [10.233, 5.453, 11.537], [5.493, 3.796, 0.548], [13.25, 1.41, 14.403], [1.237, 5.637, 11.237], [4.748, 3.203, 7.647], [7.185, 10.716, 0.794], [12.488, 6.614, 10.239], [3.004, 10.687, 9.15], [4.305, 12.697, 1.283], [2.896, 4.615, 9.189], [4.918, 1.14, 1.18], [7.975, 3.954, 12.445], [0.093, 14.165, 12.555], [2.33, 9.648, 6.034], [2.442, 7.87, 3.824], [1.694, 12.541, 10.976], [6.324, 9.1, 9.687]], "Te": [[11.069, 5.402, 6.814], [7.605, 13.497, 3.549], [12.699, 5.79, 2.897], [11.309, 11.33, 14.38], [14.042, 5.02, 0.299], [8.984, 7.845, 7.608], [13.729, 8.446, 0.906], [12.886, 2.598, 4.57], [1.598, 1.87, 6.854], [10.033, 14.111, 0.809], [9.815, 2.472, 8.398], [10.062, 1.344, 11.09], [0.544, 12.685, 6.111], [7.908, 4.76, 5.005], [8.936, 13.717, 8.809]]}}, "structure_relaxed_by_dft": {"cubic_cell_side_angstrom": 14.377, "positions_angstrom": {"S": [[11.929, 4.51, 10.541], [13.956, 13.722, 0.134], [8.319, 4.876, 10.543], [6.826, 11.315, 13.17], [8.809, 11.467, 1.716], [8.15, 9.99, 10.269], [2.586, 8.476, 1.801], [6.903, 0.661, 5.347], [3.638, 2.609, 0.252], [11.293, 1.682, 0.778], [6.068, 4.643, 13.052], [3.88, 2.674, 9.572], [2.274, 14.097, 12.188], [2.827, 11.615, 5.522], [12.068, 1.718, 8.018], [0.739, 8.824, 4.78], [2.519, 11.686, 0.364], [14.02, 12.506, 11.129], [1.835, 5.111, 13.173], [7.14, 8.5, 0.731], [5.625, 8.408, 11.555], [12.581, 11.361, 3.306], [10.65, 7.424, 11.084], [0.813, 4.27, 9.688], [1.732, 9.305, 8.03], [9.539, 7.934, 3.737], [6.58, 2.339, 1.593], [3.57, 4.939, 7.229]], "Se": [[13.547, 1.7, 12.1], [13.366, 4.408, 6.375], [10.737, 10.664, 8.287], [9.828, 0.018, 3.316], [5.397, 13.831, 14.101], [11.9, 10.085, 6.37], [8.735, 8.31, 13.554], [9.812, 4.54, 13.538], [1.981, 5.545, 3.586], [6.749, 7.12, 8.318], [7.722, 1.625, 12.047], [3.867, 1.452, 6.179], [0.998, 2.119, 4.322], [10.937, 11.552, 4.701], [9.751, 3.135, 5.389], [12.703, 7.112, 8.002], [1.776, 10.587, 2.121], [5.221, 10.516, 8.361], [6.281, 13.56, 6.895], [10.426, 12.092, 12.232], [4.266, 4.904, 3.679], [5.392, 10.933, 2.302], [11.544, 6.842, 1.315], [3.768, 14.284, 2.775], [8.161, 12.104, 6.975], [3.38, 6.306, 10.495], [8.623, 6.017, 2.979], [6.825, 3.353, 7.584], [13.302, 9.905, 13.41], [2.681, 10.432, 11.304], [5.098, 5.73, 1.639], [11.313, 12.869, 9.005], [4.067, 8.311, 5.259], [12.288, 0.634, 6.155], [0.261, 2.673, 1.145], [14.047, 13.077, 3.656], [14.175, 7.407, 11.331], [8.155, 8.856, 5.116], [2.535, 12.855, 8.781]], "Si": [[7.349, 9.508, 12.178], [10.181, 5.366, 11.443], [5.397, 3.777, 0.529], [13.199, 1.342, 14.342], [1.304, 5.704, 11.209], [4.647, 3.098, 7.6], [7.117, 10.642, 0.806], [12.404, 6.559, 10.164], [3.06, 10.628, 9.063], [4.243, 12.61, 1.26], [2.889, 4.516, 9.189], [4.856, 1.125, 1.162], [7.943, 3.873, 12.39], [0.159, 14.073, 12.479], [2.329, 9.602, 5.991], [2.371, 7.788, 3.818], [1.773, 12.488, 10.89], [6.369, 8.964, 9.63]], "Te": [[10.966, 5.432, 6.759], [7.424, 13.448, 3.554], [12.664, 5.951, 3.447], [11.271, 11.248, 14.32], [14.149, 4.948, 0.098], [8.97, 7.994, 7.434], [13.547, 8.461, 1.099], [12.916, 2.863, 4.389], [1.432, 1.883, 6.854], [9.904, 13.928, 0.811], [9.706, 2.381, 8.153], [10.045, 1.308, 11.056], [0.718, 12.78, 5.934], [7.698, 4.748, 4.999], [8.872, 13.752, 8.859]]}}, "run_times": ["melt and quench on a learned NEP in LAMMPS, and an anneal on PET-MAD-S 1.6, 6 runs (100 atoms): 921 to 1,184 s each on 4 vCPUs (AMD EPYC).", "r²SCAN+rVV10 relaxation in VASP, 6 runs (100 atoms): 690 to 1,596 s each on 16 vCPUs (AMD EPYC, Intel Xeon).", "r²SCAN response to a field in VASP, with no result, 2 runs: 133 to 136 s each on 16 vCPUs (AMD EPYC).", "r²SCAN+rVV10 elastic constants in VASP, 6 runs (100 atoms): 1,099 to 4,825 s each on 16 vCPUs (AMD EPYC, Intel Xeon).", "HSE06 levels in VASP, 4 runs (100 atoms): 205 to 1,073 s each on 16 vCPUs (AMD EPYC, Intel Xeon).", "r²SCAN optical spectrum in VASP, 4 runs (100 atoms): 534 to 983 s each on 16 vCPUs (AMD EPYC).", "r²SCAN response to a field in VASP, 2 runs (100 atoms): 2,849 to 5,214 s each on 16 vCPUs (AMD EPYC).", "r²SCAN+rVV10 force constants in VASP, 2 runs (100 atoms): 930 to 979 s each on 16 vCPUs (AMD EPYC)."]}